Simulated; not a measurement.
{"formula": "BaMgTe2", "space_group": "Pnma", "property": "point defect", "of": {"defect": "Al on Mg's site"}, "method": {"name": "r²SCAN+rVV10 supercell at one k-point, searched from several starting structures in PBEsol, corrected for its size, and set against HSE06's band edges", "program": "VASP 6.6.1, with our DFT code for the band edges and the permittivity, and pydefect 0.10.1 for the correction"}, "notes": ["Charges from +1 to −1 were calculated, in a supercell of 64 atoms whose images lie 12.2 Å apart. There, at one mean-value k-point, away from Γ, VASP relaxed eleven defect structures with PBEsol, and then, with r²SCAN+rVV10, the best at each charge that the defect held. A relaxation stops, often at its first step in the second functional, once it is predicted to gain under 4 meV more in the first or 8 meV in the second, and that gain is counted. One that runs out of steps may have up to 50 meV left. The size correction (after Kumagai and Oba) uses a static permittivity of 11 to 25 by axis.", "Only the nearest neighbours are listed, so longer bonds may be left out.", "The remaining notes are on the crystal's structure and ground state.", "The gap in r²SCAN+rVV10 is typically 20 to 30% too narrow, by our tests.", "With spin–orbit coupling a gap in r²SCAN+rVV10 is usually too narrow, so it needn't be nearer the real one than the gap without."], "caution": "Some of these results are doubtful; see the notes after them.", "structure": {"cell": {"a": 8.009, "b": 4.632, "c": 14.987}, "sites": [["Ba", "4c", 0.1248, 0.25, 0.1408], ["Mg", "4c", 0.4112, 0.25, 0.8927], ["Te", "4c", 0.1259, 0.25, 0.7535], ["Te", "4c", 0.2201, 0.25, 0.4765]], "relaxed_in": "r²SCAN+rVV10", "starting_structure": "a calculated one from the Alexandria database"}, "values": {"host_band_gap_eV": 1.95, "stable_charges": null, "transition_levels": [{"charges": "+1/0", "above_valence_band_eV": null, "below_conduction_band_eV": null}, {"charges": "0/-1", "above_valence_band_eV": null, "below_conduction_band_eV": null}], "formation_energy_with_fermi_level_at_valence_band_top_eV": {"+1": -0.62, "0": null, "-1": 2.95}, "formation_energy_with_fermi_level_in_mid_gap_eV": null, "growth_for_these_energies": {"favours_the_defect": "most", "chemical_potentials_from_elements_at_0_K_eV": {"Al": 0.0, "Mg": -1.0}, "in_equilibrium_with": ["the phases into which the crystal would decompose, in its place", "elemental Al", "solid MgTe from the Materials Project", "solid Ba₂MgTe₃ from Alexandria", "solid BaAl₂Te₄ from the Materials Project"]}, "unpaired_electrons": {"+1": 0, "0": 1, "-1": 0}}, "ground_state": {"method": "r²SCAN+rVV10", "program": "our DFT code", "energy_above_hull_meV_per_atom": 37, "magnetic_order": "none"}, "notes_on_the_results": {"notes": ["Aligned by the mean electrostatic potential, HSE06's valence-band top lies 0.27 eV below r²SCAN+rVV10's, and its conduction-band bottom 0.14 eV above r²SCAN+rVV10's, whose gap is 1.55 eV with the supercell's settings. These values leave out spin–orbit coupling, which narrows the ground state's gap by 0.12 eV. Unless it is said below, a deep level stays put while those edges move, so its depth changes by that edge's shift.", "At a charge of +1, it has 4 Te at 2.58 to 2.73 Å, where Mg had 5 Te at 2.79 to 3.16 Å (of which 1 Te is now 3.74 Å away), and lies 0.5 Å off the site. At a charge of −1, it has 5 Te at 2.96 to 3.30 Å, where Mg had 5 Te at 2.79 to 3.16 Å. At a charge of 0 the defect has the localised electron. 32% of its orbital is on one Al, with 36% in all on three Te nearby. The Al's 4 bonds to Te, of 2.58 to 2.73 Å, lengthen by between 0.19 and 0.35 Å. The Al moves 0.45 Å relative to those neighbours.", "These energies put the crystal 37 meV per atom above its competing phases of other formulas, so it is taken as level with them, which narrows the chemical potentials' range or fixes them.", "The following capture's numbers are only for information, and aren't settled, since the energy of one of its two charges isn't. At a charge of 0 the defect can capture a hole from the valence-band top, which frees 1.72 eV. The atoms then move, by 7.9 amu^½ Å in mass-weighted distance, and give 0.67 eV to phonons, so the emission peaks at 1.05 eV. Of that relaxation, 0.14 eV is the correction for the cell's size, mostly for the ions' polarisation beyond it. The motion and its forces are only those within the cell. By the forces that set off that motion, the phonons' mean energy is 13 meV, and so the Huang–Rhys factor is 51. That makes the band 0.22 eV wide at half its height in the cold, and 0.44 eV at 300 K. The two states' parabolas cross 0.41 eV up, which is the classical barrier to capture without light. Any error in HSE06's gap passes into these energies.", "At a charge of 0 the electron is loosely trapped. In our tests such ones came out up to 1.1 eV deeper than in HSE06, so that charge's energy and levels aren't settled. That charge may be the lowest in mid-gap, so the energy there isn't settled.", "These numbers aren't settled, and are only for information. The charges that came out stable are +1, 0 and −1. With the Fermi level at the valence-band top, the formation energy came out at 1.10 eV at a charge of 0. A localised carrier's energy is from an orbital of the distorted cell without it, and moves with its band edge from r²SCAN to HSE06. Counted from the valence-band top, the runs put the level (+1/0) at 1.72 eV and the level (0/−1) at 1.85 eV. In mid-gap the formation energy came out at 0.35 eV.", "With the Fermi level less than 0.62 eV above the valence-band top its energy is below zero, so it would form until it had pushed the Fermi level back."], "on_the_method": {"known_error": "Twenty donors' levels were 0.15 eV from measured ones on average, but the seven deeper than 0.1 eV were 0.4 off and the worst 1.4; formation energies were 0.5 eV off for Schottky and Frenkel pairs, nearly all in halides, and a like calculation of neutral oxygen vacancies was 0.8 eV off."}}, "run_times": {"this_property": ["Our DFT code, r²SCAN single point, 2 runs (16 atoms): 25 s (24 k-points) and 34 s (72 k-points) on 4 vCPUs (Intel Xeon).", "Our DFT code, r²SCAN single point with band energies (16 atoms, 24 k-points, bands at 86 k-points): 40 s on 4 vCPUs (Intel Xeon 6975P-C).", "Our DFT code, r²SCAN single point with band energies (16 atoms, 24 k-points, bands at 7 k-points): 5 s on 16 vCPUs (AMD EPYC).", "Our DFT code, HSE06 single point (16 atoms, 30 k-points): 90 s on 32 vCPUs (AMD EPYC).", "Our DFT code, r²SCAN single point with band energies (16 atoms, 32 k-points, bands at 4 k-points): 21 s on 4 vCPUs (AMD EPYC).", "Our DFT code, r²SCAN DFPT Γ-point phonons, permittivity and Born charges with their ground state (16 atoms, 30 k-points, further k-points of its own for the field's response): 86 s on 16 vCPUs (AMD EPYC).", "pydefect, finite-size charge corrections, 15 runs: 2 to 7 s each on 4 vCPUs (Intel Xeon), summing to 41 s.", "Its runs, timed or not, include those on the perfect crystal, and any on an element, but not those behind its hull of competing phases."]}}